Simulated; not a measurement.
{"formula": "Fe2PtGa", "space_group": "P4/mmm", "property": "magnetocrystalline anisotropy and orbital moments", "method": {"name": "r²SCAN with spin–orbit coupling, in the projected form, by second variation, summed by tetrahedra, without the spins' canting", "program": "dft", "known_error": "On 20 ferromagnetic metals in our tests, given their measured structures and orders, it had the measured easy direction for 16 and the anisotropy constant within a factor of two for 10, but another order can reverse its sign. r²SCAN has no unique form for spins that can tilt. On 60 random magnets with small cells, in the DFT code but with smearing, older PAW data and coarser k-meshes, the spin–orbit part in its multicollinear form, which we trust less, differed from the projected form's by a median of 21%, and had the other sign for 6."}, "notes": ["With so heavy an element, second variation can be a third off a self-consistent result.", "The anisotropy is for 0 K, and includes the dipolar energy. We haven't tested the orbital moments against measurements.", "The remaining notes are on the crystal's structure and ground state.", "r²SCAN puts the magnetic metals Cr, Fe and Co too low in energy beside many of their compounds, so one that has been made can seem unstable, most of all where that element is among its competing phases.", "r²SCAN can give a metal moments that are too large, or that the real one lacks, and can choose the wrong order."], "caution": "Some of these results are doubtful; see the notes after them.", "values": {"anisotropy_constant_MJ_per_m3": 0.21, "anisotropy_energy_meV_per_magnetic_atom": 0.035, "easy_axis": "c", "direction_is_clear_of_the_k_point_error": false, "spin_magnetisation_T": 1.23, "orbital_moments_μB": {"spins along c": {"Fe": 0.058, "Pt": 0.021}, "spins along [110]": {"Fe": 0.066, "Pt": 0.044}}}, "structure": {"cell": {"a": 3.69, "c": 3.943}, "sites": [["Fe", "2e", 0, 0.5, 0.5], ["Pt", "1a", 0, 0, 0], ["Ga", "1c", 0.5, 0.5, 0]], "relaxed_in": "r²SCAN", "starting_structure": "a calculated one from the Alexandria database"}, "ground_state": {"method": "r²SCAN", "program": "dft", "energy_above_hull_meV_per_atom": 42, "magnetic_order": "ferromagnetic"}, "notes_on_the_results": {"notes": ["Spin–orbit coupling is added to the collinear state by second variation. In r²SCAN the spin moments within atomic spheres are Fe 2.95, Pt 0.14, Ga −0.11 μB.", "The easy axis comes out as c. Spins at right angles to it, along [110], cost 0.035 meV per magnetic atom more, so K = 0.211 MJ/m³, to within about 0.245 from the k-points and how they are summed. K is too near its error, so which direction is easier isn't settled.", "In meV per magnetic atom, the energy along [110] less that along c is made of +0.136 from spin–orbit coupling in second variation with smearing, −0.038 from removing the smearing and −0.062 from the dipolar fields between the atoms (without a sample's shape). Half the change in each element's spin–orbit energy is Fe −0.058, Pt +0.340, Ga −0.077. That splits what two elements cause together equally between them, and would add up to the first part if second order were exact. Here the shares add up to +0.206, which is far from it, so they are at best a rough guide to which element causes the anisotropy.", "Orbital moments are means over a site's atoms, projected on orthogonalised (Löwdin) atomic orbitals, in second variation, and positive where parallel to the atom's spin.", "The anisotropy field 2|K|/M would be 0.43 T and the hardness 0.42, but no field, magnetic hardness or energy product is given as a value, since K's sign isn't settled.", "The dipolar part is summed over the spin density of the run without spin–orbit coupling. It leaves out each atom's field on itself, taking an atom to be all the points that lie nearest to it. With touching spheres as the atoms, it would be −0.060 meV per magnetic atom, in place of −0.062.", "In its projected form, r²SCAN sees the spin density only along the direction that is being tested, so a tilt of the spins away from that direction has no exchange field. Symmetry lets the spins cant when they lie along some of these directions. The projected form leaves out the energy of that canting, which can exceed the whole anisotropy, and reverse its sign.", "By the DFT code's own check, second variation's spin–orbit part may be off even in sign, through terms of higher order in the coupling or too coarse a k-mesh.", "The finest k-mesh has 18,522 points. The directions' energies are summed on it by tetrahedra, which have no smearing but converge more slowly with the k-mesh. The density, the spin and orbital moments and the elements' shares have a Gaussian smearing of 0.1 eV. The PAW data and the cutoff, of 627 eV, are the defaults of the DFT code."]}, "run_times": {"this_property": ["r²SCAN single point (4 atoms, 686 k-points, spin-polarised): 24 s on 4 vCPUs (Intel Xeon).", "NumPy and SciPy, dipolar sum over the spin density: 2 s on 4 vCPUs (Intel Xeon).", "r²SCAN single point with force-theorem magnetic anisotropy, continued from the converged state, 2 runs (4 atoms, 686 k-points, spin-polarised): 2.8 min (5,488-point k-mesh for the non-self-consistent bands) and 4.9 min (18,522-point k-mesh for the non-self-consistent bands) on 4 vCPUs (Intel Xeon).", "Together these used 33 vCPU-minutes."]}}